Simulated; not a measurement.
{"formula": "Nb2FeRuSb2", "space_group": "Pm", "property": "band gap under pressure", "method": {"name": "r²SCAN, from cells of slightly less and more volume with the shape and atoms relaxed, at 0 K", "program": "dft", "known_error": "In our tests of r²SCAN on nine mostly stiff crystals without moments, the gap's dE/d ln V was on average 1.0 eV from the measured one and its dE/dP 7 meV per GPa, though a soft crystal's error per GPa can be many times that."}, "notes": ["The slopes leave out spin–orbit coupling, which can change them.", "The remaining notes are on the crystal's structure and ground state.", "r²SCAN puts the magnetic metals Cr, Fe and Co too low in energy beside many of their compounds, so one that has been made can seem unstable, most of all where that element is among its competing phases."], "caution": "Some of these results are doubtful; see the notes after them.", "values": {"gap_slope_with_pressure_meV_per_GPa": -2.5, "gap_slope_with_log_volume_eV": 0.45, "least_direct_gap_slope_with_log_volume_eV": 0.45, "hydrostatic_bulk_modulus_GPa": 179}, "structure": {"cell": {"a": 7.414, "b": 4.271, "c": 14.187, "beta": 99.87}, "sites": [["Nb", "1a", 0, 0, 0], ["Nb", "1a", 0.2429, 0, 0.7509], ["Nb", "1a", 0.4916, 0, 0.5025], ["Nb", "1a", 0.7459, 0, 0.2431], ["Nb", "1b", 0.0042, 0.5, 0.5035], ["Nb", "1b", 0.2452, 0.5, 0.2435], ["Nb", "1b", 0.4999, 0.5, 0.0033], ["Nb", "1b", 0.757, 0.5, 0.7548], ["Fe", "1a", 0.1857, 0, 0.5649], ["Fe", "1a", 0.6863, 0, 0.0624], ["Fe", "1a", 0.9395, 0, 0.8155], ["Fe", "1b", 0.1859, 0.5, 0.061], ["Ru", "1a", 0.4324, 0, 0.3092], ["Ru", "1b", 0.4364, 0.5, 0.8149], ["Ru", "1b", 0.6864, 0.5, 0.5661], ["Ru", "1b", 0.9355, 0.5, 0.3096], ["Sb", "1a", 0.1233, 0, 0.3799], ["Sb", "1a", 0.3708, 0, 0.1189], ["Sb", "1a", 0.6331, 0, 0.879], ["Sb", "1a", 0.8816, 0, 0.6299], ["Sb", "1b", 0.1191, 0.5, 0.878], ["Sb", "1b", 0.3658, 0.5, 0.6254], ["Sb", "1b", 0.6234, 0.5, 0.3759], ["Sb", "1b", 0.8724, 0.5, 0.1187]], "relaxed_in": "r²SCAN", "starting_structure": "a calculated one from the Open Quantum Materials Database"}, "ground_state": {"method": "r²SCAN", "program": "dft", "energy_above_hull_meV_per_atom": 15, "band_gap_eV": 0.53, "band_gap_with_spin_orbit_eV": 0.53, "magnetic_order": "none"}, "notes_on_the_results": {"notes": ["With 2% less and more volume (steps of 0.02 in ln V), and the shape and atoms relaxed, the pressure changes by +3.75 and −3.42 GPa, which is a bulk modulus of 179 GPa. Each 1% of volume changes a by 0.33%, b by 0.33% and c by 0.33%, and the angles too.", "The r²SCAN gap changes by −10 meV when squeezed and by +8 meV when stretched, so dE/d ln V is 0.45 eV and dE/dP is −2.5 meV per GPa.", "The gap stays direct, so the least direct gap has nearly the same slope.", "A slope of under 1 eV in the volume is within the method's error, so even its sign is unsure.", "The remaining notes are on the crystal's structure and ground state.", "Without spin–orbit coupling, a narrow gap in r²SCAN of a compound of Sb, Te, Hg or Tl can be too wide as well as too narrow."]}, "run_times": {"this_property": ["r²SCAN relaxation in a fixed cell, 7 runs (24 atoms, 100 k-points): from 57 s (4 steps) to 3.0 min (5 steps) on 16 vCPUs, summing to 12 min.", "r²SCAN single point with band energies, 3 runs (24 atoms, 60 k-points, bands at 34 k-points): 38 to 49 s each on 16 vCPUs (Intel Xeon), summing to 2.1 min.", "Together these used 3.9 vCPU-hours."]}}